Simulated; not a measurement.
{"material": "amorphous SiO₂/largely crystalline HfO₂ with an oxide layer of 75% Ac and 25% Mg", "family": "dipole layers between amorphous silica and largely crystalline hafnia", "design": {"dopant": "Mg", "codopant": "Ac", "share": 75}, "added_cations_1e14_per_cm2": {"Ac": 5.44, "Mg": 1.81}, "method": "Learned potentials made this structure. NEP89 quenched the two films, and PET-MAD relaxed them, and then, with every mass set to 25 u, melted the middle of the stack at 5000 K, held it at 3200 K for 4.5 ps, cooled it to 1400 K in 9 ps and then to 100 K, and relaxed it. r²SCAN at 500 eV (PAW, Γ point, dipole correction) then relaxed it for up to 12 steps, towards 0.12 eV/Å. Atoms tagged 0 stayed where the potentials put them, and those tagged 2 moved as one body. The undoped stacks' and crystalline oxides' values were calculated beforehand in the DFT code, with the same PAW files. A threshold shift is the vacuum step of a blank, which is the same stack with a layer of HfO₂, less this stack's.", "check_against_measurements": "This method missed its check: for six elements, differences between mean shifts were 0.32 V off, where 0.25 was allowed and predicting no change gives 0.44. That supports a large change's direction, and not its size. The other quantities are unchecked. No measured shift was compared for Ac.", "limits": "There is no silicon channel, gate metal or fixed charge, and the layer was put at the interface by hand. The potentials have no explicit long-range electrostatics. PET-MAD's energies favour large dipoles more than r²SCAN's do, so it probably exaggerates differences between layers. The slab's free faces can set its gap. The melt's height is fixed by an assumed volume for each oxide, which the added thickness mostly repeats.", "note": "This is one small glass. Its step scatters from glass to glass by 0.6 to 1.2 V, depending on the layer, so only the mean of many is a prediction. A state's shares are as the DFT code divides it among the atoms, and another division would give other shares.", "zero_of_the_shifts": "The blank only adds HfO₂ to HfO₂, which should shift nothing, yet its vacuum step lies 0.26 ± 0.05 V from that of the stack with no layer, for an unknown cause. So the zero of these shifts is unsure by about that much, and those from the blank were mostly more negative than the measured ones.", "threshold_shift_of_all_cells_V": {"mean": -0.437, "standard_error": 0.076, "cells": 127, "mean_from_the_stack_with_no_layer": -0.168}, "r2SCAN": {"vacuum_step_hafnia_less_silica_eV": -2.012, "slab_gap_eV": 3.822, "highest_filled_state_shares": {"O": 0.94, "Si": 0.0, "Hf": 0.02, "Ac": 0.04, "Mg": 0.0}, "lowest_empty_state_shares": {"O": 0.38, "Si": 0.0, "Hf": 0.61, "Ac": 0.0, "Mg": 0.0}, "threshold_shift_V": 0.183, "largest_force_left_eV_per_angstrom": 0.117, "dopants": {"Ac": {"effective_coordination_number": 5.75, "oxygen_bond_angstrom": 2.524, "share_of_its_oxygens_on_Si": 0.36, "share_of_its_oxygens_on_Hf": 0.71}, "Mg": {"effective_coordination_number": 3.83, "oxygen_bond_angstrom": 1.944, "share_of_its_oxygens_on_Si": 0.62, "share_of_its_oxygens_on_Hf": 0.5}}, "Si_O_Si_bridges": 42, "oxygens_on_one_Si": 12, "O_O_bonds": 0}, "structure_from_the_learned_potentials": {"cell_angstrom": [10.5, 10.5, 29.0], "elements": "O O Si O O Si O O O O Si Si O Si O O Si Si Si O Si O O O Si Si O O O O Si Si O O O O Si O O O O O Si O Si Si O Si O O O O Si O O O O O O O O Si O Si Si Si O O Si O O O O O Hf O O O O O O Hf Hf Hf Hf O Hf Hf O O O O O O O Hf O Hf O O O O O O Hf O Hf Hf O O Hf O Hf O O O O O Hf Hf Hf O O Hf O O O Hf O O O Hf Hf O O Hf O O O O Hf Hf O O O O O Ac Ac Mg Ac O Ac Ac O O Mg O O Ac O O O", "tags": "1001110011011110011100101001010001101000000101000011000101100111111101012112212121111221111122222121122112221122212211111111222211122122121122221111111111111111111", "positions_angstrom": [[0.94, 5.328, 11.726], [4.109, 6.675, 7.247], [1.584, 4.051, 7.771], [6.951, 0.37, 12.122], [7.671, 6.31, 10.633], [1.937, 5.441, 10.504], [2.352, 7.379, 5.494], [8.678, 5.124, 7.388], [3.7, 1.907, 10.077], [8.984, 3.621, 9.514], [1.629, 8.667, 6.215], [8.14, 7.025, 12.016], [8.481, 5.963, 13.274], [1.94, 8.527, 9.444], [7.202, 5.93, 15.774], [1.655, 8.47, 7.841], [7.398, 9.168, 8.304], [4.804, 4.973, 12.625], [6.914, 0.241, 10.518], [3.93, 5.843, 15.923], [3.836, 0.393, 6.072], [2.869, 3.189, 7.303], [3.68, 5.838, 13.383], [0.127, 3.354, 7.606], [3.096, 6.574, 14.735], [7.943, 5.652, 6.024], [7.91, 9.407, 5.204], [0.698, 9.13, 10.335], [6.96, 10.434, 7.383], [2.265, 7.0, 10.004], [5.672, 6.67, 7.667], [6.789, 10.482, 5.763], [5.194, 10.15, 5.522], [3.073, 9.687, 9.661], [6.138, 4.774, 13.666], [5.534, 3.272, 6.429], [0.096, 8.963, 11.828], [0.074, 8.82, 5.727], [6.182, 8.06, 8.363], [6.534, 6.389, 6.336], [7.602, 4.289, 5.151], [2.514, 9.981, 5.82], [3.943, 3.288, 6.073], [5.435, 0.058, 9.918], [9.007, 8.393, 5.929], [7.578, 5.165, 14.396], [3.984, 0.674, 7.678], [2.973, 6.073, 6.241], [8.116, 2.613, 7.054], [3.692, 1.853, 5.318], [2.083, 2.373, 12.059], [1.471, 4.486, 9.303], [9.042, 3.619, 7.902], [3.614, 4.779, 5.419], [7.008, 1.477, 5.118], [5.336, 5.864, 11.384], [8.846, 6.849, 5.377], [3.287, 4.538, 10.883], [7.233, 8.168, 12.661], [8.65, 8.45, 7.528], [5.913, 5.393, 8.635], [4.005, 0.475, 9.303], [9.77, 10.23, 12.447], [7.989, 2.953, 10.583], [3.334, 2.942, 11.29], [6.374, 5.395, 10.224], [9.626, 7.612, 11.748], [6.631, 3.849, 10.588], [7.038, 2.917, 5.888], [7.77, 9.525, 9.834], [1.665, 5.462, 6.992], [4.562, 3.303, 12.438], [0.383, 5.939, 23.875], [1.467, 6.277, 14.786], [3.157, 4.267, 19.606], [8.023, 7.68, 21.867], [5.303, 0.684, 22.062], [9.515, 9.266, 20.151], [8.068, 2.428, 23.821], [6.695, 9.08, 19.88], [0.378, 2.439, 23.88], [5.425, 6.286, 17.124], [5.141, 7.732, 19.805], [10.024, 0.659, 19.32], [1.975, 1.856, 16.573], [0.376, 9.441, 23.882], [6.775, 4.179, 23.448], [5.393, 2.628, 17.662], [1.205, 7.776, 17.291], [6.907, 2.457, 16.462], [2.296, 2.613, 18.554], [6.738, 2.761, 19.465], [8.023, 4.177, 21.863], [8.068, 9.425, 23.827], [5.302, 4.184, 22.058], [1.525, 7.69, 23.453], [0.053, 0.687, 22.064], [3.102, 0.788, 19.47], [2.773, 7.696, 21.866], [4.064, 2.449, 20.274], [9.503, 2.447, 20.213], [8.023, 0.676, 21.868], [5.302, 7.688, 22.06], [8.977, 3.935, 17.824], [9.047, 2.407, 16.355], [0.051, 7.689, 22.066], [4.187, 2.435, 22.348], [6.774, 7.68, 23.451], [6.38, 10.384, 14.676], [3.962, 9.425, 20.204], [1.523, 0.689, 23.456], [8.072, 5.924, 23.822], [9.438, 2.434, 22.35], [4.024, 2.164, 16.262], [5.626, 2.433, 23.875], [2.819, 9.441, 23.826], [6.589, 6.517, 19.022], [1.653, 5.392, 19.001], [8.322, 3.981, 19.679], [8.302, 7.658, 19.561], [7.974, 9.75, 13.661], [1.12, 8.437, 12.956], [1.33, 10.416, 19.702], [6.715, 0.645, 19.88], [2.774, 4.187, 21.862], [2.824, 5.939, 23.817], [2.821, 2.442, 23.824], [9.44, 5.933, 22.349], [5.171, 0.752, 18.532], [6.196, 8.09, 16.7], [8.426, 3.836, 14.766], [9.436, 9.436, 22.353], [6.772, 0.679, 23.453], [8.125, 0.559, 18.616], [5.63, 5.933, 23.872], [4.191, 5.936, 22.344], [4.078, 6.031, 20.304], [0.052, 4.184, 22.064], [8.824, 1.16, 14.731], [10.426, 1.159, 17.414], [1.528, 4.187, 23.451], [4.186, 9.437, 22.351], [5.625, 9.432, 23.879], [2.774, 0.693, 21.869], [3.311, 8.177, 14.905], [9.046, 8.616, 14.918], [9.135, 5.881, 20.183], [1.711, 7.927, 19.504], [0.127, 2.165, 13.192], [7.996, 7.724, 16.228], [0.921, 9.125, 15.35], [8.507, 2.798, 12.089], [4.655, 9.736, 16.228], [6.539, 2.176, 13.821], [9.054, 7.376, 17.798], [4.135, 7.588, 18.125], [0.497, 6.542, 13.042], [7.579, 1.562, 9.902], [0.437, 3.201, 15.869], [0.328, 5.583, 17.009], [2.69, 0.144, 17.51], [1.603, 0.874, 14.901], [4.707, 4.463, 18.164]]}, "structure_after_r2SCAN": {"cell_angstrom": [10.5, 10.5, 29.0], "elements": "O O Si O O Si O O O O Si Si O Si O O Si Si Si O Si O O O Si Si O O O O Si Si O O O O Si O O O O O Si O Si Si O Si O O O O Si O O O O O O O O Si O Si Si Si O O Si O O O O O Hf O O O O O O Hf Hf Hf Hf O Hf Hf O O O O O O O Hf O Hf O O O O O O Hf O Hf Hf O O Hf O Hf O O O O O Hf Hf Hf O O Hf O O O Hf O O O Hf Hf O O Hf O O O O Hf Hf O O O O O Ac Ac Mg Ac O Ac Ac O O Mg O O Ac O O O", "tags": "1001110011011110011100101001010001101000000101000011000101100111111101012112212121111221111122222121122112221122212211111111222211122122121122221111111111111111111", "positions_angstrom": [[0.883, 5.275, 11.675], [4.109, 6.675, 7.247], [1.584, 4.051, 7.771], [6.893, 0.345, 12.069], [7.648, 6.264, 10.581], [1.92, 5.437, 10.501], [2.352, 7.379, 5.494], [8.678, 5.124, 7.388], [3.707, 1.892, 10.013], [8.934, 3.605, 9.505], [1.629, 8.667, 6.215], [8.058, 6.998, 11.967], [8.384, 5.916, 13.218], [1.912, 8.513, 9.442], [7.021, 5.841, 15.663], [1.655, 8.47, 7.841], [7.398, 9.168, 8.304], [4.665, 4.914, 12.479], [6.873, 0.222, 10.477], [3.75, 5.62, 15.786], [3.836, 0.393, 6.072], [2.869, 3.189, 7.303], [3.538, 5.757, 13.253], [0.127, 3.354, 7.606], [2.931, 6.41, 14.625], [7.943, 5.652, 6.024], [7.91, 9.407, 5.204], [0.626, 9.085, 10.272], [6.96, 10.434, 7.383], [2.25, 6.988, 9.997], [5.672, 6.67, 7.667], [6.789, 10.482, 5.763], [5.194, 10.15, 5.522], [3.026, 9.682, 9.671], [6.014, 4.72, 13.538], [5.534, 3.272, 6.429], [0.023, 8.908, 11.761], [0.074, 8.82, 5.727], [6.182, 8.06, 8.363], [6.534, 6.389, 6.336], [7.602, 4.289, 5.151], [2.514, 9.981, 5.82], [3.943, 3.288, 6.073], [5.403, -0.021, 9.88], [9.007, 8.393, 5.929], [7.437, 5.089, 14.287], [3.984, 0.674, 7.678], [2.973, 6.073, 6.241], [8.116, 2.613, 7.054], [3.692, 1.853, 5.318], [1.987, 2.318, 11.904], [1.519, 4.448, 9.305], [9.042, 3.619, 7.902], [3.614, 4.779, 5.419], [7.008, 1.477, 5.118], [5.285, 5.883, 11.33], [8.846, 6.849, 5.377], [3.283, 4.538, 10.909], [7.145, 8.142, 12.575], [8.65, 8.45, 7.528], [5.913, 5.393, 8.635], [3.983, 0.44, 9.288], [9.697, 10.162, 12.383], [7.903, 2.93, 10.54], [3.272, 2.892, 11.22], [6.338, 5.379, 10.211], [9.549, 7.562, 11.682], [6.549, 3.826, 10.558], [7.038, 2.917, 5.888], [7.779, 9.528, 9.824], [1.665, 5.462, 6.992], [4.473, 3.221, 12.375], [0.146, 5.741, 23.733], [1.303, 6.124, 14.658], [2.97, 4.089, 19.432], [7.786, 7.482, 21.724], [5.066, 0.487, 21.919], [9.297, 9.083, 20.027], [7.83, 2.23, 23.678], [6.479, 8.891, 19.772], [0.14, 2.241, 23.738], [5.238, 6.136, 16.964], [4.913, 7.546, 19.641], [9.817, 0.475, 19.155], [1.836, 1.733, 16.406], [0.139, 9.244, 23.739], [6.538, 3.982, 23.306], [5.233, 2.463, 17.538], [0.986, 7.605, 17.158], [6.757, 2.338, 16.359], [2.144, 2.438, 18.397], [6.558, 2.558, 19.333], [7.786, 3.979, 21.72], [7.83, 9.227, 23.684], [5.065, 3.987, 21.916], [1.288, 7.492, 23.31], [-0.184, 0.489, 21.922], [2.9, 0.603, 19.274], [2.536, 7.498, 21.723], [3.858, 2.252, 20.144], [9.301, 2.253, 20.074], [7.786, 0.478, 21.726], [5.065, 7.49, 21.918], [8.799, 3.767, 17.713], [8.887, 2.259, 16.224], [-0.187, 7.491, 21.923], [3.95, 2.237, 22.205], [6.536, 7.482, 23.309], [6.287, 10.299, 14.589], [3.74, 9.245, 20.07], [1.286, 0.492, 23.313], [7.835, 5.726, 23.679], [9.201, 2.236, 22.207], [3.888, 2.023, 16.111], [5.389, 2.235, 23.733], [2.582, 9.243, 23.683], [6.369, 6.333, 18.89], [1.464, 5.194, 18.845], [8.123, 3.799, 19.531], [8.072, 7.471, 19.422], [7.917, 9.725, 13.595], [1.056, 8.35, 12.861], [1.12, 10.258, 19.532], [6.508, 0.434, 19.723], [2.537, 3.99, 21.72], [2.587, 5.742, 23.674], [2.584, 2.245, 23.682], [9.203, 5.736, 22.207], [4.973, 0.57, 18.383], [5.987, 7.966, 16.613], [8.281, 3.768, 14.69], [9.199, 9.238, 22.21], [6.535, 0.482, 23.31], [7.918, 0.335, 18.462], [5.393, 5.735, 23.73], [3.954, 5.738, 22.201], [3.871, 5.84, 20.175], [-0.185, 3.986, 21.922], [8.699, 1.056, 14.61], [10.244, 1.011, 17.275], [1.291, 3.989, 23.308], [3.949, 9.239, 22.208], [5.388, 9.235, 23.736], [2.536, 0.496, 21.726], [3.162, 7.999, 14.818], [8.912, 8.508, 14.834], [8.916, 5.699, 20.065], [1.477, 7.734, 19.353], [0.038, 2.18, 13.11], [7.794, 7.653, 16.114], [0.802, 9.027, 15.254], [8.399, 2.763, 12.043], [4.492, 9.645, 16.006], [6.365, 2.116, 13.755], [8.83, 7.23, 17.684], [3.921, 7.382, 17.986], [0.35, 6.488, 12.955], [7.487, 1.554, 9.831], [0.283, 3.047, 15.719], [0.106, 5.422, 16.832], [2.479, -0.007, 17.33], [1.529, 0.774, 14.734], [4.538, 4.29, 18.03]]}, "run_times": ["melt and quench of 2 cells with the learned potential PET-MAD, 64 runs (163 atoms): 2,132 to 4,833 s each on 4 vCPUs (AMD EPYC, Intel Xeon).", "r²SCAN relaxation, 127 runs (163 atoms): 269 to 2,180 s each on 16 vCPUs (AMD EPYC, Intel Xeon).", "HSE06 single point, 4 runs (163 atoms): 701 to 1,604 s each on 16 vCPUs (AMD EPYC, Intel Xeon)."]}